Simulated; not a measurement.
{"material": "amorphous Si₇₈Zr₂₂ oxynitride with 51% N", "family": "silicate glasses and oxynitrides", "design": {"base": "Si", "second": "Zr", "second_percent": 22, "third": null, "third_percent": 0, "fourth": null, "fourth_percent": 0, "nitrogen": 51}, "nominal_atomic_percent": {"N": 31.34, "O": 30.11, "Si": 30.07, "Zr": 8.48}, "method": "One cell of this glass, which learned potentials quenched from the melt and DFT then relaxed. One cell's values scatter about the glass's. Springs kept the hot anions from pairing. So fast a quench leaves more disorder than a real glass has, and the composition may really crystallise or unmix. VASP then calculated the cells in r²SCAN+rVV10 at one k-point, without spin. A cell counts as relaxed if no force is over 0.15 eV/Å. A learned potential proposes how the ions follow a strain or a field, and directions in which it slides are pinned. That can leave one cell's modulus a fifth too high. The moduli are Voigt's averages, an upper bound. Neighbours are counted within 1.32 times the cation's usual distance to its three nearest anions, and their means are over the cations. The mean bond length averages each kind of bond's median. The formation energy is from the elements' crystals and molecules, whose runs had their own cutoff and k-meshes, with no correction. The electrons' responses are plain r²SCAN's. The spectrum is of independent electrons on a finer mesh, with the empty bands raised by HSE06's shift. Tauc's line is fitted where α is 30,000 to 200,000 per cm, and no gap is given where it ends well below the cells' lowest transitions. The index is at 633 nm, from ε∞ in a finite field, with that spectrum's dispersion.", "check_against_measurements": {"summary": "Against measurements on dense films and bulk glasses of oxides and oxynitrides, this method's mean error, and its root-mean-square error in a change, were: density 1% low and 5% (45 cases); Young's modulus 18% low and 21% (29 cases); index 1% high and 3% (34 cases); dielectric constant κ 3% low and 37% (76 cases); Tauc gap 13% low and 23% (31 cases, and 1 with no value). Over amorphous materials of all sorts, they were 1% high and 2% for 50 bond lengths, and 1% high and 13% for 53 coordination numbers. No formation energy or thermal conductivity was compared.", "properties": {"density": {"bar": "met", "least_change_taken_as_resolved": "12%"}, "Young's modulus": {"bar": "missed, with an error in a change of 21% (23% among films), against a bar of 11% and 64% for predicting no change", "least_change_taken_as_resolved": "26%"}, "refractive index": {"bar": "missed, with an error in a change of 4.1% among films, against a bar of 3.5% and 19% for predicting no change", "least_change_taken_as_resolved": "7%"}, "dielectric constant κ": {"bar": "missed, with an error in a change of 37% (45% among films), against a bar of 15% and 90% for predicting no change", "least_change_taken_as_resolved": "45%"}, "Tauc gap": {"bar": "missed, with an error in a change of 23%, against a bar of 9% and 39% for predicting no change", "least_change_taken_as_resolved": "26%"}, "mean bond length": {"bar": "missed, with an error in a change of 2.7% among films, against a bar of 2% and 22% for predicting no change", "least_change_taken_as_resolved": "4%"}, "mean coordination number": {"bar": "missed, with an error in a change of 13% (15% among films), against a bar of 10% and 69% for predicting no change", "least_change_taken_as_resolved": "17%"}}}, "atoms_in_the_cell": {"N": 30, "O": 29, "Si": 29, "Zr": 8}, "density_g_per_cm3": 3.432, "youngs_modulus_gpa": 144.843, "mean_coordination": 4.297, "mean_bond_length_angstrom": 1.808, "formation_energy_ev_per_atom": -2.048, "bulk_modulus_gpa": 115.491, "shear_modulus_gpa": 56.098, "failures": [], "structure_from_the_learned_potential": {"cubic_cell_side_angstrom": 10.561, "positions_angstrom": {"N": [[5.769, 9.961, 9.679], [0.966, 5.307, 7.905], [3.828, 8.028, 10.462], [7.425, 7.022, 3.421], [6.016, 10.324, 6.704], [3.615, 1.285, 5.897], [0.987, 1.241, 7.931], [2.687, 4.196, 6.496], [10.182, 7.654, 3.67], [0.927, 0.695, 5.533], [8.78, 0.961, 6.99], [4.29, 9.38, 4.498], [1.212, 5.807, 2.995], [10.331, 3.196, 6.13], [1.108, 7.784, 1.159], [2.102, 7.481, 5.231], [8.644, 3.905, 3.592], [6.453, 1.906, 10.518], [4.71, 10.316, 1.453], [10.298, 8.428, 7.103], [0.058, 5.455, 5.359], [3.372, 8.115, 2.587], [8.731, 6.103, 7.966], [3.011, 9.701, 7.022], [4.535, 6.397, 4.501], [2.895, 5.59, 0.913], [5.953, 4.205, 4.437], [7.628, 1.468, 4.514], [7.646, 4.139, 0.969], [7.916, 8.882, 8.129]], "O": [[0.595, 0.464, 0.883], [9.329, 5.997, 1.648], [3.564, 3.924, 3.567], [4.746, 3.62, 0.759], [9.206, 0.978, 9.92], [6.43, 8.065, 0.822], [5.165, 5.83, 9.824], [2.024, 2.9, 0.441], [8.421, 0.404, 1.841], [8.254, 9.547, 4.11], [7.379, 3.683, 8.341], [10.2, 0.672, 3.428], [10.416, 6.879, 9.704], [3.398, 4.17, 9.122], [2.374, 0.17, 3.111], [8.16, 7.505, 5.733], [9.769, 4.163, 9.529], [6.112, 2.374, 6.386], [6.148, 5.694, 7.097], [3.198, 6.606, 8.16], [9.516, 9.15, 0.133], [1.074, 9.21, 9.24], [5.347, 7.995, 8.086], [10.387, 3.573, 1.551], [8.044, 4.633, 5.918], [6.295, 2.498, 2.589], [3.74, 1.132, 9.844], [1.433, 2.557, 3.579], [5.408, 5.561, 2.117]], "Si": [[0.138, 6.844, 2.22], [2.64, 5.016, 8.004], [5.184, 0.777, 10.492], [5.171, 8.998, 0.424], [1.166, 1.01, 3.86], [8.784, 7.684, 7.263], [7.152, 1.105, 6.202], [4.721, 5.033, 3.474], [2.821, 7.276, 1.176], [3.554, 7.772, 4.277], [4.022, 4.807, 10.519], [10.391, 1.568, 6.58], [6.236, 3.102, 1.105], [9.421, 4.256, 5.104], [7.124, 3.027, 3.881], [2.171, 0.637, 6.695], [8.618, 0.426, 3.496], [9.076, 4.318, 1.965], [6.281, 9.365, 8.163], [4.373, 10.258, 5.995], [4.462, 7.143, 9.13], [8.593, 7.976, 4.154], [9.593, 0.143, 0.74], [7.542, 4.993, 7.471], [0.335, 8.28, 10.338], [0.962, 4.422, 6.398], [3.717, 9.823, 2.831], [10.113, 5.561, 8.834], [0.836, 6.643, 4.447]], "Zr": [[7.074, 6.415, 1.56], [9.609, 10.051, 8.316], [8.276, 2.837, 9.823], [1.747, 8.098, 7.222], [1.8, 1.307, 10.025], [6.464, 6.171, 5.142], [1.801, 3.936, 2.155], [4.335, 3.146, 5.64]]}}, "structure_relaxed_by_dft": {"cubic_cell_side_angstrom": 10.552, "positions_angstrom": {"N": [[5.756, 9.964, 9.661], [0.968, 5.262, 7.905], [3.817, 8.016, 10.434], [7.408, 6.991, 3.432], [6.015, 10.311, 6.695], [3.608, 1.27, 5.882], [0.99, 1.243, 7.904], [2.688, 4.189, 6.476], [10.164, 7.657, 3.67], [0.926, 0.672, 5.515], [8.775, 0.957, 6.977], [4.282, 9.365, 4.489], [1.196, 5.8, 2.987], [10.324, 3.185, 6.099], [1.121, 7.79, 1.165], [2.105, 7.472, 5.234], [8.625, 3.918, 3.588], [6.462, 1.912, 10.509], [4.683, 10.319, 1.432], [10.307, 8.42, 7.122], [0.059, 5.459, 5.365], [3.387, 8.093, 2.574], [8.737, 6.101, 7.981], [3.013, 9.69, 7.018], [4.523, 6.378, 4.51], [2.872, 5.579, 0.884], [5.935, 4.21, 4.438], [7.633, 1.485, 4.518], [7.626, 4.145, 0.976], [7.92, 8.88, 8.134]], "O": [[0.593, 0.469, 0.918], [9.321, 6.008, 1.631], [3.547, 3.921, 3.535], [4.719, 3.597, 0.773], [9.216, 0.972, 9.919], [6.418, 8.071, 0.819], [5.162, 5.808, 9.819], [1.999, 2.88, 0.423], [8.388, 0.437, 1.842], [8.206, 9.538, 4.1], [7.427, 3.642, 8.317], [10.18, 0.622, 3.422], [10.501, 6.932, 9.64], [3.413, 4.137, 9.103], [2.368, 0.146, 3.103], [8.156, 7.51, 5.739], [9.76, 4.219, 9.599], [6.101, 2.374, 6.367], [6.16, 5.689, 7.125], [3.204, 6.579, 8.142], [9.502, 9.13, 0.194], [1.066, 9.307, 9.268], [5.351, 7.983, 8.082], [10.357, 3.552, 1.551], [8.039, 4.636, 5.915], [6.276, 2.502, 2.599], [3.738, 1.155, 9.797], [1.427, 2.529, 3.559], [5.396, 5.563, 2.107]], "Si": [[0.135, 6.856, 2.214], [2.648, 4.986, 7.992], [5.18, 0.797, 10.465], [5.154, 8.998, 0.415], [1.158, 0.978, 3.843], [8.788, 7.681, 7.269], [7.15, 1.109, 6.2], [4.716, 5.029, 3.47], [2.82, 7.26, 1.164], [3.552, 7.757, 4.269], [4.01, 4.783, 10.507], [10.382, 1.56, 6.553], [6.223, 3.099, 1.109], [9.414, 4.261, 5.09], [7.107, 3.037, 3.894], [2.168, 0.631, 6.681], [8.589, 0.431, 3.499], [9.057, 4.323, 1.964], [6.278, 9.358, 8.156], [4.373, 10.242, 5.989], [4.464, 7.122, 9.115], [8.57, 7.969, 4.152], [9.581, 0.149, 0.768], [7.556, 4.979, 7.478], [0.358, 8.322, 10.349], [0.961, 4.406, 6.383], [3.719, 9.802, 2.818], [10.128, 5.583, 8.844], [0.834, 6.641, 4.442]], "Zr": [[7.065, 6.417, 1.549], [9.596, 10.055, 8.312], [8.303, 2.847, 9.837], [1.76, 8.081, 7.215], [1.791, 1.271, 10.002], [6.453, 6.177, 5.169], [1.79, 3.918, 2.146], [4.312, 3.129, 5.614]]}}, "run_times": ["melt and quench on the learned potential PET-MAD-S 1.6 (with VASP's single points, to correct its pressure), 6 runs (96 to 101 atoms): 3,036 to 6,690 s each on 4 vCPUs (AMD EPYC, Intel Xeon).", "r²SCAN+rVV10 relaxation in VASP, 6 runs (96 to 101 atoms): 175 to 497 s each on 16 vCPUs (AMD EPYC, Intel Xeon).", "r²SCAN response to a field in VASP, 4 runs (96 to 101 atoms): 1,186 to 2,096 s each on 16 vCPUs (AMD EPYC).", "r²SCAN+rVV10 force constants in VASP, 4 runs (96 to 101 atoms): 470 to 788 s each on 16 vCPUs (AMD EPYC).", "r²SCAN+rVV10 elastic constants in VASP, 6 runs (96 to 101 atoms): 699 to 1,052 s each on 16 vCPUs (AMD EPYC).", "HSE06 levels in VASP, 4 runs (96 to 101 atoms): 179 to 304 s each on 16 vCPUs (AMD EPYC).", "r²SCAN optical spectrum in VASP, 4 runs (96 to 101 atoms): 565 to 608 s each on 16 vCPUs (AMD EPYC, Intel Xeon)."]}